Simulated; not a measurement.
{"series": "Wet etching by water, with 3 further water molecules: Si–Cl, with H or SiH₃ on the centre", "what_changes": "the number of SiH₃ groups on the centre", "about": "These values are gathered from the members' own records, and the series may have further members that aren't given here. A pair of members is compared in the methods that have both. The methods disagree on it if two put it in opposite orders, each by more than any stated margin, and it's otherwise too close to tell if one is within that margin. Signs are counted likewise. A percentage is null where the mean size is within the margin. Agreement between methods doesn't show that they're right.", "quantities": [{"quantity": "the free-energy barrier at 25 °C, in kJ/mol, as the largest rise from the separate reactants, their complex or an intermediate", "methods_and_checks": ["Each cluster is a free molecule, whose name gives the bond that breaks after a dash, or as atoms 1 and 2 of its SMILES, and one step's rate isn't a film's etch rate. The functionals' values are def2-TZVPD single points by PySCF 2.15.1, in SMD water unless another continuum is named, on B3LYP-D4's structures, which a learned potential proposed, and with B3LYP-D4's vibrations. Any CCSD(T) is Psi4 1.11's DLPNO, with MP2's correction to the basis limit and ωB97M-V's solvation. The separate reactants are the cluster alone, and the etchant with its waters, each at 1 mol/L but for water, which is pure. Every method's barrier is along the path whose top is the lowest found by ωB97M-V, though it may start from a minimum beside that path, and every method's highest free energy is on that same path, which needn't be the lowest by the other methods. These calculations missed their check against measurements. ωB97M-V's barriers are 13 kJ/mol (17%) off on average for molecules in water, and order 49 of 53 clearly different pairs rightly, but its differences are about as far off as the measured ones are large. Against films' etch rates it's 27 kJ/mol (30%) off for Si, Ge and their compounds, and 44 (54%) too low for metals' oxides. It orders only 24 of 35 clear pairs of films rightly, and wrongly makes nitride faster than silica in dilute HF, and Ge slower than Si in H₂O₂."], "members": [{"member": "SiH₃–Cl", "note": "Associative.", "ωB97M-V": 22.2, "PBE0-D3(BJ)": 20.3, "r²SCAN-D4": 20.2, "LC-ωPBE-D3(BJ)": 22.1, "CCSD(T)": 33.5, "ωB97M-V in C-PCM": 24.2}, {"member": "SiH₂(SiH₃)–Cl", "note": "Associative. Its record lists a doubt.", "ωB97M-V": 23.6, "PBE0-D3(BJ)": 24.4, "r²SCAN-D4": 23.3, "LC-ωPBE-D3(BJ)": 23.9, "CCSD(T)": 35.4, "ωB97M-V in C-PCM": 25.0}, {"member": "SiH(SiH₃)₂–Cl", "note": "Associative. Its record lists a doubt.", "ωB97M-V": 27.4, "PBE0-D3(BJ)": 30.2, "r²SCAN-D4": 29.8, "LC-ωPBE-D3(BJ)": 27.7, "CCSD(T)": 36.4, "ωB97M-V in C-PCM": 34.7}, {"member": "Si(SiH₃)₃–Cl", "note": "Associative.", "ωB97M-V": 24.9, "PBE0-D3(BJ)": 28.2, "r²SCAN-D4": 27.2, "LC-ωPBE-D3(BJ)": 26.0, "CCSD(T)": 39.2, "ωB97M-V in C-PCM": 28.9}], "agreement": {"margin": 4.0, "all methods": {"on_each_member's_sign": {"agree": 4, "disagree": 0}, "on_each_pair's_order": {"agree": 0, "disagree": 0, "too_close_to_tell": 6}}, "PBE0-D3(BJ) against ωB97M-V": {"on_each_member's_sign": {"agree": 4, "disagree": 0}, "on_each_pair's_order": {"agree": 1, "disagree": 0, "too_close_to_tell": 5}, "mean_difference": 1.25, "mean_absolute_difference_as_percent_of_the_mean_size": 9.0, "mean_absolute_difference_in_changes_between_members_as_percent_of_their_mean_size": null}, "r²SCAN-D4 against ωB97M-V": {"on_each_member's_sign": {"agree": 4, "disagree": 0}, "on_each_pair's_order": {"agree": 1, "disagree": 0, "too_close_to_tell": 5}, "mean_difference": 0.6, "mean_absolute_difference_as_percent_of_the_mean_size": 7.1, "mean_absolute_difference_in_changes_between_members_as_percent_of_their_mean_size": null}, "LC-ωPBE-D3(BJ) against ωB97M-V": {"on_each_member's_sign": {"agree": 4, "disagree": 0}, "on_each_pair's_order": {"agree": 1, "disagree": 0, "too_close_to_tell": 5}, "mean_difference": 0.4, "mean_absolute_difference_as_percent_of_the_mean_size": 1.8, "mean_absolute_difference_in_changes_between_members_as_percent_of_their_mean_size": null}, "CCSD(T) against ωB97M-V": {"on_each_member's_sign": {"agree": 4, "disagree": 0}, "on_each_pair's_order": {"agree": 0, "disagree": 0, "too_close_to_tell": 6}, "mean_difference": 11.6, "mean_absolute_difference_as_percent_of_the_mean_size": 47.3, "mean_absolute_difference_in_changes_between_members_as_percent_of_their_mean_size": null}, "ωB97M-V in C-PCM against ωB97M-V": {"on_each_member's_sign": {"agree": 4, "disagree": 0}, "on_each_pair's_order": {"agree": 1, "disagree": 0, "too_close_to_tell": 5}, "mean_difference": 3.68, "mean_absolute_difference_as_percent_of_the_mean_size": 15.0, "mean_absolute_difference_in_changes_between_members_as_percent_of_their_mean_size": null}}}, {"quantity": "the path's highest free energy above the separate reactants at 25 °C, in kJ/mol", "methods_and_checks": ["Each cluster is a free molecule, whose name gives the bond that breaks after a dash, or as atoms 1 and 2 of its SMILES, and one step's rate isn't a film's etch rate. The functionals' values are def2-TZVPD single points by PySCF 2.15.1, in SMD water unless another continuum is named, on B3LYP-D4's structures, which a learned potential proposed, and with B3LYP-D4's vibrations. Any CCSD(T) is Psi4 1.11's DLPNO, with MP2's correction to the basis limit and ωB97M-V's solvation. The separate reactants are the cluster alone, and the etchant with its waters, each at 1 mol/L but for water, which is pure. Every method's barrier is along the path whose top is the lowest found by ωB97M-V, though it may start from a minimum beside that path, and every method's highest free energy is on that same path, which needn't be the lowest by the other methods. These calculations missed their check against measurements. ωB97M-V's barriers are 13 kJ/mol (17%) off on average for molecules in water, and order 49 of 53 clearly different pairs rightly, but its differences are about as far off as the measured ones are large. Against films' etch rates it's 27 kJ/mol (30%) off for Si, Ge and their compounds, and 44 (54%) too low for metals' oxides. It orders only 24 of 35 clear pairs of films rightly, and wrongly makes nitride faster than silica in dilute HF, and Ge slower than Si in H₂O₂."], "members": [{"member": "SiH₃–Cl", "ωB97M-V": 22.2, "PBE0-D3(BJ)": 20.3, "r²SCAN-D4": 20.2, "LC-ωPBE-D3(BJ)": 22.1, "CCSD(T)": 33.5, "ωB97M-V in C-PCM": 24.2}, {"member": "SiH₂(SiH₃)–Cl", "ωB97M-V": 23.6, "PBE0-D3(BJ)": 24.4, "r²SCAN-D4": 23.3, "LC-ωPBE-D3(BJ)": 23.9, "CCSD(T)": 35.4, "ωB97M-V in C-PCM": 25.0}, {"member": "SiH(SiH₃)₂–Cl", "ωB97M-V": 27.4, "PBE0-D3(BJ)": 30.2, "r²SCAN-D4": 29.8, "LC-ωPBE-D3(BJ)": 27.7, "CCSD(T)": 36.4, "ωB97M-V in C-PCM": 34.7}, {"member": "Si(SiH₃)₃–Cl", "ωB97M-V": 24.9, "PBE0-D3(BJ)": 28.2, "r²SCAN-D4": 27.2, "LC-ωPBE-D3(BJ)": 26.0, "CCSD(T)": 39.2, "ωB97M-V in C-PCM": 28.9}], "agreement": {"margin": 4.0, "all methods": {"on_each_member's_sign": {"agree": 4, "disagree": 0}, "on_each_pair's_order": {"agree": 0, "disagree": 0, "too_close_to_tell": 6}}, "PBE0-D3(BJ) against ωB97M-V": {"on_each_member's_sign": {"agree": 4, "disagree": 0}, "on_each_pair's_order": {"agree": 1, "disagree": 0, "too_close_to_tell": 5}, "mean_difference": 1.25, "mean_absolute_difference_as_percent_of_the_mean_size": 9.0, "mean_absolute_difference_in_changes_between_members_as_percent_of_their_mean_size": null}, "r²SCAN-D4 against ωB97M-V": {"on_each_member's_sign": {"agree": 4, "disagree": 0}, "on_each_pair's_order": {"agree": 1, "disagree": 0, "too_close_to_tell": 5}, "mean_difference": 0.6, "mean_absolute_difference_as_percent_of_the_mean_size": 7.1, "mean_absolute_difference_in_changes_between_members_as_percent_of_their_mean_size": null}, "LC-ωPBE-D3(BJ) against ωB97M-V": {"on_each_member's_sign": {"agree": 4, "disagree": 0}, "on_each_pair's_order": {"agree": 1, "disagree": 0, "too_close_to_tell": 5}, "mean_difference": 0.4, "mean_absolute_difference_as_percent_of_the_mean_size": 1.8, "mean_absolute_difference_in_changes_between_members_as_percent_of_their_mean_size": null}, "CCSD(T) against ωB97M-V": {"on_each_member's_sign": {"agree": 4, "disagree": 0}, "on_each_pair's_order": {"agree": 0, "disagree": 0, "too_close_to_tell": 6}, "mean_difference": 11.6, "mean_absolute_difference_as_percent_of_the_mean_size": 47.3, "mean_absolute_difference_in_changes_between_members_as_percent_of_their_mean_size": null}, "ωB97M-V in C-PCM against ωB97M-V": {"on_each_member's_sign": {"agree": 4, "disagree": 0}, "on_each_pair's_order": {"agree": 1, "disagree": 0, "too_close_to_tell": 5}, "mean_difference": 3.68, "mean_absolute_difference_as_percent_of_the_mean_size": 15.0, "mean_absolute_difference_in_changes_between_members_as_percent_of_their_mean_size": null}}}, {"quantity": "the free energy of the whole reaction with the neutral reagent, between separate molecules with no explicit water at 25 °C, in kJ/mol", "methods_and_checks": ["Each cluster is a free molecule, whose name gives the bond that breaks after a dash, or as atoms 1 and 2 of its SMILES, and one step's rate isn't a film's etch rate. The functionals' values are def2-TZVPD single points by PySCF 2.15.1, in SMD water unless another continuum is named, on B3LYP-D4's structures, which a learned potential proposed, and with B3LYP-D4's vibrations. Any CCSD(T) is Psi4 1.11's DLPNO, with MP2's correction to the basis limit and ωB97M-V's solvation. The separate reactants are the cluster alone, and the etchant with its waters, each at 1 mol/L but for water, which is pure.", "Against eight measured equilibria, ωB97M-V's net reactions are 28 kJ/mol (109%) too favourable for the four in which HF replaces a borate's OH, and 6 (47%) off on average for the rest."], "members": [{"member": "SiH₃–Cl", "ωB97M-V": 5.7, "PBE0-D3(BJ)": 11.2, "r²SCAN-D4": 5.7, "LC-ωPBE-D3(BJ)": 7.2, "CCSD(T)": 6.6, "ωB97M-V in C-PCM": -0.5}, {"member": "SiH₂(SiH₃)–Cl", "ωB97M-V": 10.9, "PBE0-D3(BJ)": 16.6, "r²SCAN-D4": 11.0, "LC-ωPBE-D3(BJ)": 12.1, "CCSD(T)": 12.0, "ωB97M-V in C-PCM": 4.5}, {"member": "SiH(SiH₃)₂–Cl", "ωB97M-V": 16.6, "PBE0-D3(BJ)": 21.3, "r²SCAN-D4": 15.0, "LC-ωPBE-D3(BJ)": 17.7, "CCSD(T)": 18.2, "ωB97M-V in C-PCM": 10.4}, {"member": "Si(SiH₃)₃–Cl", "ωB97M-V": 22.1, "PBE0-D3(BJ)": 27.0, "r²SCAN-D4": 20.6, "LC-ωPBE-D3(BJ)": 23.1, "CCSD(T)": 24.1, "ωB97M-V in C-PCM": 15.8}], "agreement": {"margin": 4.0, "all methods": {"on_each_member's_sign": {"agree": 3, "disagree": 0, "too_close_to_tell": 1}, "on_each_pair's_order": {"agree": 5, "disagree": 0, "too_close_to_tell": 1}}, "PBE0-D3(BJ) against ωB97M-V": {"on_each_member's_sign": {"agree": 4, "disagree": 0}, "on_each_pair's_order": {"agree": 6, "disagree": 0}, "mean_difference": 5.2, "mean_absolute_difference_as_percent_of_the_mean_size": 37.6, "mean_absolute_difference_in_changes_between_members_as_percent_of_their_mean_size": 6.6}, "r²SCAN-D4 against ωB97M-V": {"on_each_member's_sign": {"agree": 4, "disagree": 0}, "on_each_pair's_order": {"agree": 5, "disagree": 0, "too_close_to_tell": 1}, "mean_difference": -0.75, "mean_absolute_difference_as_percent_of_the_mean_size": 5.8, "mean_absolute_difference_in_changes_between_members_as_percent_of_their_mean_size": 12.0}, "LC-ωPBE-D3(BJ) against ωB97M-V": {"on_each_member's_sign": {"agree": 4, "disagree": 0}, "on_each_pair's_order": {"agree": 6, "disagree": 0}, "mean_difference": 1.2, "mean_absolute_difference_as_percent_of_the_mean_size": 8.7, "mean_absolute_difference_in_changes_between_members_as_percent_of_their_mean_size": 2.9}, "CCSD(T) against ωB97M-V": {"on_each_member's_sign": {"agree": 4, "disagree": 0}, "on_each_pair's_order": {"agree": 6, "disagree": 0}, "mean_difference": 1.4, "mean_absolute_difference_as_percent_of_the_mean_size": 10.1, "mean_absolute_difference_in_changes_between_members_as_percent_of_their_mean_size": 6.9}, "ωB97M-V in C-PCM against ωB97M-V": {"on_each_member's_sign": {"agree": 3, "disagree": 0, "too_close_to_tell": 1}, "on_each_pair's_order": {"agree": 6, "disagree": 0}, "mean_difference": -6.28, "mean_absolute_difference_as_percent_of_the_mean_size": 45.4, "mean_absolute_difference_in_changes_between_members_as_percent_of_their_mean_size": 1.3}}}]}